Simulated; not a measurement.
{"formula": "Gd3Y13O24", "space_group": "C2", "property": "orbital make-up of the electronic states", "method": {"name": "r²SCAN, with Löwdin's projections of the states", "program": "our DFT code", "known_error": "In our tests on 61 crystals, our DFT code and VASP agreed within 0.05 eV on a centre and 1 point on a share nine times in ten, but another choice of orbitals often changes a share by 10 to 60% of itself, and typically moves a centre by 0.1 eV, or by 0.3 for an early metal's d and 0.7 for a metal's p."}, "notes": ["Our DFT code projects the states on free atoms' orbitals, made orthogonal by Löwdin's method, and our own script averages over energy, so counts and shares are approximate.", "A shell's centre is the mean energy of the middle 80% of its filled states, over all its element's atoms, and its marks are the means around their 10% and 90% points. Its count includes its share of the bonds, so a formally empty shell has one too.", "What a shell has below the lowest energy that is counted, as in the 2s bands of N, O and F, is left out, so its count can be short.", "r²SCAN puts Gd's filled 4f states about 3 eV too high, and its empty ones too low.", "Energies are from the valence-band top, and states are counted down to −12 eV. A shell may have gaps between its marks, so its centre is a mean and needn't be a level. Weight in a distant band can pull a mark far out, and the centre too.", "The shares of the highest filled and the lowest empty state are means over any states that are degenerate with them. Those within 0.3 eV can differ, since a flatter band nearby can outweigh that state.", "The d shells of Gd and Y are wide enough to take in part of the neighbours' states, so their weight in the filled states can be too high.", "These states are calculated without spin–orbit coupling, which would split Gd 4f.", "The remaining notes are on the crystal's structure and ground state.", "The gap in r²SCAN is typically 20 to 30% too narrow, by our tests.", "r²SCAN can choose the wrong magnetic order, or give one to a crystal that really has none."], "caution": "Some of these results are doubtful; see the notes after them.", "values": {"filled_shells": {"Gd 5d": {"electrons_per_atom": 1.2, "centre_eV": -2.03, "lower_mark_eV": -2.8, "upper_mark_eV": -0.9}, "Gd 4f": {"electrons_per_atom": 7.1, "centre_eV": -1.75, "lower_mark_eV": -2.2, "upper_mark_eV": -0.9}, "Y 4d": {"electrons_per_atom": 1.2, "centre_eV": -2.01, "lower_mark_eV": -2.8, "upper_mark_eV": -0.9}, "O 2p": {"electrons_per_atom": 4.9, "centre_eV": -1.47, "lower_mark_eV": -2.6, "upper_mark_eV": -0.4}}, "shares_within_0.3_eV_of_the_valence_band_top_percent": {"O 2p": 88, "Gd 4f": 7, "Y 4d": 2, "the rest": 3}, "shares_within_0.3_eV_of_the_conduction_band_bottom_percent": {"Y 4d": 20, "Gd 4f": 12, "O 2p": 8, "Gd 5d": 5, "the rest": 55}, "shares_of_the_highest_filled_state_percent": {"O 2p": 87, "Gd 4f": 9, "Y 4d": 1, "the rest": 2}, "shares_of_the_lowest_empty_state_percent": {"Y 4d": 17, "Gd 4f": 8, "O 2p": 6, "Gd 5d": 3, "the rest": 66}, "other_spins_edge_below_the_valence_band_top_eV": 0.05, "other_spins_edge_above_the_conduction_band_bottom_eV": 0.01, "top_and_bottom_have_opposite_spins": true}, "structure": {"cell": {"a": 15.044, "b": 10.648, "c": 10.641, "beta": 134.94}, "sites": [["Gd", "2a", 0, 0, 0], ["Gd", "4c", 0.2178, 0.5314, 0.968], ["Y", "2a", 0, 0.4981, 0], ["Y", "2b", 0, 0.064, 0.5], ["Y", "2b", 0, 0.5648, 0.5], ["Y", "4c", 0.0017, 0.2825, 0.253], ["Y", "4c", 0.0014, 0.7808, 0.251], ["Y", "4c", 0.2179, 0.0319, 0.4684], ["Y", "4c", 0.2495, 0.7822, 0.7164], ["Y", "4c", 0.2497, 0.281, 0.7818], ["O", "4c", 0.0979, 0.411, 0.7054], ["O", "4c", 0.0978, 0.6519, 0.99], ["O", "4c", 0.0983, 0.9116, 0.4887], ["O", "4c", 0.1, 0.1533, 0.2111], ["O", "4c", 0.1281, 0.1422, 0.7789], ["O", "4c", 0.1291, 0.9189, 0.9773], ["O", "4c", 0.1302, 0.423, 0.2818], ["O", "4c", 0.13, 0.6408, 0.4784], ["O", "4c", 0.1387, 0.3776, 0.0193], ["O", "4c", 0.1389, 0.6848, 0.7581], ["O", "4c", 0.1411, 0.1825, 0.5215], ["O", "4c", 0.1432, 0.8797, 0.2647]], "relaxed_in": "r²SCAN", "starting_structure": "a calculated one from the Materials Project"}, "ground_state": {"method": "r²SCAN", "program": "our DFT code", "energy_above_hull_meV_per_atom": 1, "magnetic_order": "ferrimagnetic", "kind_of_order_is_decided_in_this_method": false}, "notes_on_the_results": {"notes": ["The rest of the states lies in shells that aren't named, such as most elements' outer s, or in no orbital, as between the atoms. At the conduction-band bottom it is so large that the named shells are a poor description. Most metals' empty p shells aren't projected on, so their neighbours' counts and shares take in part of that weight.", "The remaining notes are on the crystal's structure and ground state.", "The magnetic order is undecided, since the lowest states are too close to rank with confidence."]}, "run_times": {"this_property": ["Our DFT code, r²SCAN single point with density of states (40 atoms, 4×4×4 k-mesh, 8×8×8 k-mesh for the density of states, spin-polarised): 14 min on 16 vCPUs (AMD EPYC)."]}}